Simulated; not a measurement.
{"film": "organosilicate glass (SiCOH) with one methyl group to each Si", "guest": "Ru", "charge": "0", "method": "Plane-wave PAW DFT in our DFT code, at Γ, in fixed periodic cells with one added atom of the guest. Many starts were proposed by a learned potential, and r²SCAN found every structure here, with a cutoff of 330 eV, coarse grids and a held total spin. Energies are single points at those structures, with a free spin and the program's search for lower electronic states, in r²SCAN, r²SCAN+rVV10 and PBEsol at 570 eV, and in HSE06 and DD-PBE0 at 510 eV. (The cutoffs are smooth, and the program's warnings quote their upper ends, 10% higher.) Another method may prefer another site, spin or path than r²SCAN's. DD-PBE0 is PBE0 with 1/ε∞ of exact exchange, here 0.47. A full shell with a wide gap was tested for a magnetic state only in r²SCAN. There is no spin–orbit coupling, and no thermal or zero-point term. A cell's highest filled and lowest empty Kohn–Sham levels are given where they lie at the guest, shifted for its images, which can put them outside the gap.", "cells": "The film is modelled by 5 periodic cells, with no surface, which were chosen from 12 for a low energy and a wide gap. Each was built from chosen groups, with no dangling bond, by Wooten, Winer and Weaire's bond switching on our own rough springs, at a chosen 1.3 g/cm³, so its chemistry is assumed, and a deposited film has more defects. The learned potential PET-MAD-S 1.6 then relaxed each, with or without a brief anneal, and kept whichever of 70 or more local disturbances lowered it, and r²SCAN+rVV10 relaxed it to zero stress. This record uses 3 of them.", "check_against_measurements": "This film and charge haven't been checked. In the method's main check, which it missed, singly charged ions' barriers in SiO₂ and As₂Se₃ were about a quarter too low. Six looser comparisons were from 56% too low to 31% too high, and four disputed or doubtful measurements were missed by factors of 2 to 9.", "known_errors": "Cells' barriers scatter by a median 21% of their mean. A missed chain leaves a barrier too high, and a missed site too low. Searched twice as hard from another seed, 11 barriers under 2.8 eV moved by a mean of 7% (37% at worst). Higher ones are usually too high: 11 moved by a mean of 12% (39% at worst), mostly downwards. The RPA, at r²SCAN's structures, differed from 113 full shells' barriers by a mean of 4%, and VASP's r²SCAN from 14 barriers by 1%. In cells four times as large, 9 barriers at charge +1 moved by a mean of 1.4%, and 3 other saddles weren't found again. Real films have rarer and deeper traps, and other defects, than a few small cells do.", "film_alone": {"atoms_in_a_cell": {"Si": 22, "C": 22, "O": 33, "H": 66}, "density_g_per_cm3": 1.5, "r²SCAN_permittivity_at_Γ_as_a_median_of_three_cells": {"static": 3.07, "optical": 2.14}, "gap_at_Γ_eV": {"r²SCAN": 6.06, "r²SCAN+rVV10": 5.91, "PBEsol": 5.47, "HSE06": 6.88, "DD-PBE0": 9.55}}, "definitions": "A cell's barrier is the highest top on the lowest chain of hops found that takes the guest from its lowest site to a site at least 10 Å away, and counts from the lowest site. The search, in r²SCAN, pulled the guest from the low sites in many directions, ran elastic bands between some of them, converged the saddles that mattered, and relaxed to both sides of each. The other methods were run only at the first site and r²SCAN's one or two highest tops, so they can miss their own highest. It's that atom's own barrier, with no field and no other defect. The charge is the whole cell's, and the barrier has no correction for its images. The film's strain energy is that of its atoms as they stand, with the guest taken away, over the untouched film. Its lasting change compares the last site with the first, each emptied and relaxed. Two of the film's atoms count as bonded up to 0.33 Å over their covalent radii's sum, unless both are Si, Ge, B or P and they share two or more N, O or C neighbours. A bond is listed as broken or made only if their distance also changes by over 0.5 Å, and a metal's contacts with metals, Si or Ge aren't listed.", "this_charge's_mean_energy_over_the_stablest_at_mid-gap_eV": {"r²SCAN": 0.0, "HSE06": 0.0}, "mean_barrier_eV": {"r²SCAN": 3.37, "r²SCAN+rVV10": 3.31, "PBEsol": 3.27, "HSE06": 3.42, "DD-PBE0": 3.3}, "methods_spread_percent_of_r²SCAN's": 4, "methods_agree_on_the_cells'_order": false, "rates": {"about": "log₁₀ of the rate a second of such a move, from each method's mean barrier, with an assumed prefactor of 10¹³ a second, no field, and the film and the charge unchanged. An error of 0.2 eV is 1.5 powers of ten at 400 °C.", "100 °C": {"r²SCAN": -32.5, "r²SCAN+rVV10": -31.7, "PBEsol": -31.2, "HSE06": -33.2, "DD-PBE0": -31.6, "r²SCAN's_slowest_and_fastest_cells": [-38.4, -28.1]}, "400 °C": {"r²SCAN": -12.2, "r²SCAN+rVV10": -11.8, "PBEsol": -11.5, "HSE06": -12.6, "DD-PBE0": -11.7, "r²SCAN's_slowest_and_fastest_cells": [-15.5, -9.8]}}, "by_cell": {"cell 1": {"search": "394 pulls (147 of them drawing together atoms of the film that had lost a bond) and 9 bands met 341 sites and 6 converged saddles, in 22,933 force calls, of which the last 8,097 gained little or nothing.", "barrier_eV": {"r²SCAN": 3.28, "r²SCAN+rVV10": 3.2, "PBEsol": 3.16, "HSE06": 3.33, "DD-PBE0": 3.14}, "r²SCAN": {"lowest_site": {"film's_bonds_changed": {"broken": {"Si–C": 1, "C–H": 1}}, "neighbours_Å": "H 1.53, C 2.00, C 2.02, O 2.54", "guest's_Bader_charge_e": 0.04, "cell's_moment_μB": 0, "highest_filled_level": {"over_the_film's_valence_edge_eV": 2.32, "share_on_the_guest": 0.71}, "lowest_empty_level": {"over_the_film's_valence_edge_eV": 4.76, "share_on_the_guest": 0.47}, "film's_strain_energy_eV": 7.53}, "highest_top": {"distance_from_the_lowest_site_Å": 6.7, "film's_bonds_changed_since_then": {"broken": {"Si–C": 1}, "made": {"Si–C": 1, "C–H": 1}}, "neighbours_Å": "H 1.97, Si 2.27, H 2.33, O 2.37, O 2.45, C 2.45, O 2.60", "guest's_Bader_charge_e": 0.09, "cell's_moment_μB": 0.0, "guest's_Hirshfeld_moment_μB": 0.08, "highest_filled_level": {"over_the_film's_valence_edge_eV": 2.74, "share_on_the_guest": 0.61}, "lowest_empty_level": {"over_the_film's_valence_edge_eV": 4.4, "share_on_the_guest": 0.63}, "film's_strain_energy_eV": 6.66}, "hops": [{"top_is": "the highest point of a pull or a band, as no saddle converged", "neighbours_at_the_top_Å": "H 1.52, C 2.02, C 2.12, O 2.38, Si 2.65", "neighbours_there_Å": "H 1.57, C 2.02, C 2.04, O 2.37", "guest_moves_Å": 2.6, "film's_largest_move_Å": 2.9}, {"top_is": "the highest point of a pull or a band, as no saddle converged", "neighbours_there_Å": "H 1.56, H 2.06, C 2.07, O 2.13, O 2.51", "guest_moves_Å": 2.9, "film's_largest_move_Å": 4.1, "lesser_sites_passed": 3}, {"top_is": "the highest point of a pull or a band, as no saddle converged", "neighbours_at_the_top_Å": "H 1.53, O 2.14, C 2.18, O 2.40", "neighbours_there_Å": "H 1.54, H 1.89, C 1.97, C 2.18, O 2.19, Si 2.33", "guest_moves_Å": 0.8, "film's_largest_move_Å": 2.2, "lesser_sites_passed": 1}, {"top_is": "the highest point of a pull or a band, as no saddle converged", "neighbours_at_the_top_Å": "H 1.97, Si 2.27, H 2.33, O 2.37, O 2.45, C 2.45, O 2.60", "neighbours_there_Å": "H 1.79, C 2.10, O 2.17, Si 2.24, H 2.27, O 2.51", "guest_moves_Å": 0.9, "film's_largest_move_Å": 3.7, "lesser_sites_passed": 1}, {"top_is": "the highest point of a pull or a band, as no saddle converged", "neighbours_at_the_top_Å": "O 2.14, O 2.16, O 2.23, H 2.27, Si 3.07", "neighbours_there_Å": "H 1.73, O 2.02, Si 2.28, O 2.32, O 2.69", "guest_moves_Å": 2.0, "film's_largest_move_Å": 4.1, "lesser_sites_passed": 3}, {"top_is": "the highest point of a pull or a band, as no saddle converged", "neighbours_at_the_top_Å": "H 1.56, O 2.01, Si 2.24, O 2.57", "neighbours_there_Å": "H 1.54, H 1.91, H 1.98, C 2.09, O 2.21", "guest_moves_Å": 4.5, "film's_largest_move_Å": 3.8, "lesser_sites_passed": 3}], "film's_bonds_changed_at_the_end": {"broken": {"C–H": 2}, "made": {"Si–C": 1, "C–H": 2}}, "lasting_change_in_the_film_eV": -0.06}}, "cell 2": {"search": "244 pulls (81 of them drawing together atoms of the film that had lost a bond) and 5 bands met 225 sites and 10 converged saddles, in 15,395 force calls, of which the last 8,170 gained little or nothing.", "barrier_eV": {"r²SCAN+rVV10": 3.74, "PBEsol": 3.37, "HSE06": 3.83, "DD-PBE0": 3.9}, "r²SCAN": {"lowest_site": {"film's_bonds_changed": {"broken": {"Si–C": 1, "C–H": 1}}, "neighbours_Å": "H 1.54, C 1.99, C 2.06, Si 2.27, O 2.60", "guest's_Bader_charge_e": 0.04, "cell's_moment_μB": 0, "highest_filled_level": {"share_on_the_guest": 0.74}, "lowest_empty_level": {"over_the_film's_valence_edge_eV": 4.61, "share_on_the_guest": 0.46}, "film's_strain_energy_eV": 7.59}, "highest_top": {"distance_from_the_lowest_site_Å": 6.1, "film's_bonds_changed_since_then": {"broken": {"C–H": 1}, "made": {"Si–H": 1}}, "neighbours_Å": "H 1.54, C 1.94, H 1.98, C 2.05, Si 2.30, C 2.35", "guest's_Bader_charge_e": 0.28, "cell's_moment_μB": 0, "highest_filled_level": {"over_the_film's_valence_edge_eV": 1.65, "share_on_the_guest": 0.67}, "lowest_empty_level": {"over_the_film's_valence_edge_eV": 3.79, "share_on_the_guest": 0.37}, "film's_strain_energy_eV": 10.93}, "hops": [{"top_eV": 2.74, "neighbours_at_the_top_Å": "H 1.57, C 2.00, C 2.03, H 2.04, H 2.22, O 2.62", "next_site_eV": 1.42, "neighbours_there_Å": "H 1.57, C 1.79, H 2.00, C 2.08, H 2.15, O 2.49", "guest_moves_Å": 2.9, "film's_largest_move_Å": 3.2, "lesser_sites_passed": 2}, {"top_eV": 3.03, "top_is": "the highest point of a pull or a band, as no saddle converged", "neighbours_at_the_top_Å": "H 1.57, C 1.81, H 1.99, C 2.12, O 2.30", "next_site_eV": 1.9, "neighbours_there_Å": "H 1.55, C 1.80, H 2.03, C 2.11, O 2.38", "guest_moves_Å": 2.8, "film's_largest_move_Å": 6.3, "lesser_sites_passed": 1}, {"top_is": "the highest point of a pull or a band, as no saddle converged", "neighbours_at_the_top_Å": "H 1.54, C 1.94, H 1.98, C 2.05, Si 2.30, C 2.35", "next_site_eV": 1.16, "neighbours_there_Å": "H 1.55, C 2.00, C 2.05, H 2.16", "guest_moves_Å": 2.0, "film's_largest_move_Å": 2.2, "lesser_sites_passed": 1}, {"top_eV": 3.34, "neighbours_at_the_top_Å": "H 1.58, C 1.95, Si 2.24, O 2.39", "next_site_eV": 0.96, "neighbours_there_Å": "H 1.59, C 1.80, H 2.20, Si 2.23, O 2.27", "guest_moves_Å": 2.0, "film's_largest_move_Å": 5.0, "lesser_sites_passed": 1}, {"top_eV": 3.49, "top_is": "the highest point of a pull or a band, as no saddle converged", "neighbours_at_the_top_Å": "H 1.54, C 1.83, O 2.21", "next_site_eV": 0.98, "neighbours_there_Å": "H 1.55, H 1.58, C 2.01, H 2.03, Si 2.27", "guest_moves_Å": 4.1, "film's_largest_move_Å": 4.0, "lesser_sites_passed": 3}, {"top_eV": 3.34, "neighbours_at_the_top_Å": "H 1.55, H 1.55, H 1.91, H 1.94, H 2.16, H 2.35", "next_site_eV": 2.51, "neighbours_there_Å": "H 1.54, H 1.56, H 1.74, H 1.77, H 2.15", "guest_moves_Å": 3.8, "film's_largest_move_Å": 3.5, "lesser_sites_passed": 1}], "film's_bonds_changed_at_the_end": {"broken": {"C–H": 3}, "made": {"Si–H": 1, "C–C": 2, "C–H": 1}}, "lasting_change_in_the_film_eV": 2.27}}, "cell 3": {"search": "238 pulls (75 of them drawing together atoms of the film that had lost a bond) and 9 bands met 231 sites and 10 converged saddles, in 16,102 force calls, of which the last 8,428 gained little or nothing.", "barrier_eV": {"r²SCAN": 3.04, "r²SCAN+rVV10": 2.99, "PBEsol": 3.29, "HSE06": 3.1, "DD-PBE0": 2.86}, "r²SCAN": {"lowest_site": {"film's_bonds_changed": {"broken": {"Si–C": 1, "C–H": 1}}, "guest's_Bader_charge_e": 0.23, "cell's_moment_μB": 0, "highest_filled_level": {"over_the_film's_valence_edge_eV": 2.93, "share_on_the_guest": 0.79}, "lowest_empty_level": {"over_the_film's_valence_edge_eV": 5.16, "share_on_the_guest": 0.45}, "film's_strain_energy_eV": 6.7}, "highest_top": {"distance_from_the_lowest_site_Å": 7.7, "film's_bonds_changed_since_then": {"broken": {"C–H": 2}, "made": {"Si–C": 1, "C–H": 3}}, "neighbours_Å": "H 1.81, H 1.88, O 2.07, Si 2.52", "guest's_Bader_charge_e": 0.35, "cell's_moment_μB": 2.0, "guest's_Hirshfeld_moment_μB": 1.82, "highest_filled_level": {"over_the_film's_valence_edge_eV": 2.63, "share_on_the_guest": 0.74}, "lowest_empty_level": {"over_the_film's_valence_edge_eV": 3.98, "share_on_the_guest": 0.75}, "film's_strain_energy_eV": 4.38}, "hops": [{"neighbours_at_the_top_Å": "H 1.53, H 1.71, O 2.20, O 2.23, O 2.40", "neighbours_there_Å": "H 1.55, C 2.11, O 2.18, O 2.27, O 2.39", "guest_moves_Å": 1.1, "film's_largest_move_Å": 3.6, "lesser_sites_passed": 2}, {"neighbours_at_the_top_Å": "H 1.54, H 1.55, C 2.06, O 2.22, O 2.51", "neighbours_there_Å": "H 1.55, H 1.57, C 1.81, O 2.36, O 2.59", "guest_moves_Å": 5.3, "film's_largest_move_Å": 6.7, "lesser_sites_passed": 3}, {"top_is": "the highest point of a pull or a band, as no saddle converged", "neighbours_at_the_top_Å": "H 1.54, H 1.55, C 1.88, O 2.45, O 2.50, O 2.58", "guest_moves_Å": 1.7, "film's_largest_move_Å": 2.3, "lesser_sites_passed": 1}, {"top_is": "the highest point of a pull or a band, as no saddle converged", "neighbours_at_the_top_Å": "O 2.08, O 2.12, Si 2.37", "guest_moves_Å": 1.4, "film's_largest_move_Å": 2.8, "lesser_sites_passed": 6}, {"top_is": "the highest point of a pull or a band, as no saddle converged", "neighbours_at_the_top_Å": "H 1.81, H 1.88, O 2.07, Si 2.52", "neighbours_there_Å": "H 1.53, H 1.54, C 2.07, C 2.10", "guest_moves_Å": 2.1, "film's_largest_move_Å": 2.7, "lesser_sites_passed": 5}, {"top_is": "the highest point of a pull or a band, as no saddle converged", "neighbours_at_the_top_Å": "H 1.55, H 1.56, C 2.09, O 2.65", "neighbours_there_Å": "H 1.55, H 1.65, C 2.08, H 2.21, O 2.46", "guest_moves_Å": 2.8, "film's_largest_move_Å": 4.2, "lesser_sites_passed": 4}], "film's_bonds_changed_at_the_end": {"broken": {"C–H": 4}, "made": {"Si–C": 1, "C–H": 4}}, "lasting_change_in_the_film_eV": -0.9}}}, "doubts": ["Some of these results are doubtful; see the notes after them."], "notes_on_the_results": {"doubts": ["At the highest top in cell 1, the state in DD-PBE0 has a moment of about 2 μB, but the structure was found with 0.", "The highest top in cell 1 is the highest point of a pull or a band, as no saddle converged, so it's rough.", "The highest top in cell 2 is the highest point of a pull or a band, as no saddle converged, so it's rough.", "In cell 2 the guest leaves the film damaged, so a lower way probably exists, which may be a collective one.", "At the highest top in cell 3, the state in r²SCAN, r²SCAN+rVV10, HSE06 and DD-PBE0 has a moment of about 2 μB, but the structure was found with 0.", "The highest top in cell 3 is the highest point of a pull or a band, as no saddle converged, so it's rough.", "In cell 3 the single points put the barrier far from the search's own, so an electronic state probably differs."]}, "run_times": ["further relaxations at one charge, in r²SCAN at the searches' cutoff, in our DFT code, 3 runs (144 atoms): 193 to 214 s each on one H200.", "a stretch of the search for hops, in r²SCAN at the searches' cutoff, in our DFT code, 6 runs (144 atoms): 357 to 2,151 s each on one H200.", "searches for saddles and their ends with a learned potential, and not DFT, 6 runs (144 atoms): 1,074 to 1,151 s each on one shared H100.", "single points in r²SCAN, with the search for lower states, in our DFT code, 12 runs (143 to 144 atoms): 43 to 1,845 s each on 8 vCPUs (AMD EPYC, Intel Xeon).", "single points in r²SCAN, then r²SCAN+rVV10, then PBEsol, with the search for lower states, in our DFT code, 8 runs (144 atoms): 235 to 821 s each on 8 vCPUs (AMD EPYC, Intel Xeon).", "single points in HSE06, then DD-PBE0, with the search for lower states, in our DFT code, 8 runs (144 atoms): 30 to 148 s each on one H200.", "relaxations of the film with the guest taken out, in r²SCAN at the searches' cutoff, in our DFT code, 3 runs (143 atoms): 720 to 840 s each on 4 vCPUs (AMD EPYC)."]}